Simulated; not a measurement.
{"formula": "InGa7O12", "space_group": "P-1", "property": "point defect", "of": {"defect": "interstitial In"}, "method": {"name": "r²SCAN supercell at one k-point, searched from several starting structures in PBEsol, corrected for its size, and set against HSE06's band edges", "program": "VASP 6.6.1, with our DFT code for the band edges and the permittivity, and pydefect 0.10.1 for the correction", "known_error": "This sort of defect wasn't checked systematically, but donors' levels deeper than 0.1 eV were 0.4 eV from measured ones on average, and anion vacancies' 0.6 eV; formation energies were 0.5 eV off for Schottky and Frenkel pairs, nearly all in halides, and a like calculation of neutral oxygen vacancies was 0.8 eV off."}, "notes": ["Charges from +3 to +1 were calculated, in a supercell of 120 atoms whose images lie 9.9 Å apart. There, at one mean-value k-point, away from Γ, VASP relaxed nine defect structures with PBEsol, and then, with r²SCAN, the best at each charge that the defect held. A relaxation stops, often at its first step in the second functional, once it is predicted to gain under 4 meV more in the first or 8 meV in the second, and that gain is counted. One that runs out of steps may have up to 50 meV left. The size correction (after Kumagai and Oba) uses a static permittivity of 9.9 to 12.3 by axis.", "The remaining notes are on the crystal's structure and ground state.", "The gap in r²SCAN is typically 20 to 30% too narrow, by our tests."], "caution": "Some of these results are doubtful; see the notes after them.", "structure": {"cell": {"a": 7.648, "b": 7.747, "c": 8.508, "alpha": 72.23, "beta": 75.52, "gamma": 67.08}, "sites": [["In", "2i", 0.0227, 0.2895, 0.2882], ["Ga", "2i", 0.0923, 0.0959, 0.7071], ["Ga", "2i", 0.1645, 0.6662, 0.0469], ["Ga", "2i", 0.2274, 0.4593, 0.4589], ["Ga", "2i", 0.2801, 0.0402, 0.0355], ["Ga", "2i", 0.3498, 0.8414, 0.4509], ["Ga", "2i", 0.4175, 0.4071, 0.7948], ["Ga", "2i", 0.4774, 0.2107, 0.2099], ["O", "2i", 0.0352, 0.3173, 0.536], ["O", "2i", 0.0561, 0.2724, 0.0384], ["O", "2i", 0.1259, 0.8711, 0.1334], ["O", "2i", 0.1369, 0.8988, 0.6093], ["O", "2i", 0.2163, 0.4606, 0.6877], ["O", "2i", 0.2259, 0.4456, 0.2201], ["O", "2i", 0.3023, 0.0197, 0.8104], ["O", "2i", 0.3021, 0.0537, 0.2687], ["O", "2i", 0.3708, 0.6182, 0.8786], ["O", "2i", 0.3724, 0.6361, 0.3702], ["O", "2i", 0.4452, 0.2248, 0.4411], ["O", "2i", 0.4649, 0.1912, 0.973]], "relaxed_in": "r²SCAN", "starting_structure": "an ordered model of a disordered alloy, made by putting other elements into a structure from the Materials Project or the Crystallography Open Database and relaxing it with the learned potential PET-OMat"}, "values": {"host_band_gap_eV": 3.94, "stable_charges": [3, 2, 1, 0], "further_charges_may_be_stable": true, "transition_levels": [{"charges": "+3/+2", "above_valence_band_eV": null, "below_conduction_band_eV": null}, {"charges": "+2/+1", "above_valence_band_eV": null, "below_conduction_band_eV": null}, {"charges": "+1/0", "above_valence_band_eV": 3.9, "below_conduction_band_eV": 0.03, "kind": "shallow donor"}], "formation_energy_with_fermi_level_at_valence_band_top_eV": {"+3": -4.25, "+2": null, "+1": 2.26, "0": 6.16}, "formation_energy_with_fermi_level_in_mid_gap_eV": 1.66, "growth_for_these_energies": {"favours_the_defect": "most", "chemical_potentials_from_elements_at_0_K_eV": {"In": -0.01}, "in_equilibrium_with": ["the phases into which the crystal would decompose, in its place", "solid Ga₂O₃ from the Materials Project", "solid InO from Alexandria"]}, "opposite_growth": {"chemical_potentials_from_elements_at_0_K_eV": {"In": -2.99}, "in_equilibrium_with": ["the phases into which the crystal would decompose, in its place", "O₂ gas at 1000 K and 1 bar", "solid Ga₂O₃ from the Materials Project"], "adds_to_formation_energy_eV": 2.98}, "unpaired_electrons": {"+3": 0, "+2": 1, "+1": 0}}, "ground_state": {"method": "r²SCAN", "program": "our DFT code", "energy_above_hull_meV_per_atom": 7, "magnetic_order": "none"}, "notes_on_the_results": {"notes": ["Aligned by the mean electrostatic potential, HSE06's valence-band top lies 0.85 eV below r²SCAN's, and its conduction-band bottom 0.31 eV above r²SCAN's, whose gap is 2.78 eV with the supercell's settings. Unless it is said below, a deep level stays put while those edges move, so its depth changes by that edge's shift.", "The level (+1/0) is shallow: no supercell had that charge, and a hydrogen-like model with a calculated band mass of 0.26 free-electron masses binds it by roughly 0.03 eV. It isn't clear whether one of its orbitals shifts with a band edge from r²SCAN to HSE06, which leaves its level (+3/+2) and its level (+2/+1) unsettled.", "At a charge of +3, it has 5 O at 1.97 to 2.36 Å, and one Ga atom has moved 1.5 Å away from it. At a charge of +2, with one unpaired electron and 37% of the atoms' spin on one In and three O, it has 4 O at 2.03 to 2.15 Å, and one In atom has moved 0.9 Å away from it. At a charge of +1, it has 4 O at 2.12 to 2.26 Å, and one In atom has moved 0.7 Å away from it.", "These energies put the crystal 7 meV per atom above its competing phases of other formulas, which is within the functional's error, so it is taken as level with them, which narrows the chemical potentials' range or fixes them. From its element at 0 K, whatever else that would form, it costs 0.01 eV less.", "At a charge of +2 the defect can capture a hole from the valence-band top, which frees 3.23 eV. Its luminescence isn't settled, since its level (+3/+2) turns on whether one of its orbitals moves with a band edge, which is in doubt, so these numbers are only for information. The atoms then move, by 20.6 amu^½ Å in mass-weighted distance, and give 0.70 eV to phonons, so the emission peaks at 2.53 eV. Of that relaxation, 0.44 eV is the correction for the cell's size, mostly for the ions' polarisation beyond it. The motion and its forces are only those within the cell. By the forces that set off that motion, the phonons' mean energy is 67 meV, and so the Huang–Rhys factor is 10. That makes the band 0.51 eV wide at half its height in the cold, and 0.55 eV at 300 K. The two states' parabolas cross 2.3 eV up, which is the classical barrier to capture without light. Any error in HSE06's gap passes into these energies.", "No run was made at a charge of 0, so a deeper state there isn't ruled out. No run was made at a negative charge, since the search stops where PBEsol shows no level of the defect's own for more electrons, so such a state isn't ruled out. Not every starting structure settled in the search for a distortion that traps an electron at a charge of +3, so a lower state at a charge of +2 may have been missed.", "These further numbers aren't settled. At a charge of +2 the search for a trapped electron found one that is bound by 0.99 eV, but without the electron that structure relaxes in PBEsol to 0.16 eV below the counted one at +3. The distortion that traps the electron costs 0.58 eV, so that its light would peak at 2.37 eV.", "These numbers aren't settled, and are only for information. With the Fermi level at the valence-band top, the formation energy came out at −1.02 eV at a charge of +2. Counted from the valence-band top, the runs put the level (+3/+2) at 3.23 eV and the level (+2/+1) at 3.28 eV.", "O₂ is taken as no richer than at 1000 K and 1 bar, and all else is at 0 K. With the Fermi level less than 1.42 eV above the valence-band top its energy is below zero, so it would form until it had pushed the Fermi level back.", "The size correction reaches 1.9 eV, so the energy at a charge of +3 is less sure. Each charge's spin was chosen in PBEsol, at a k-point that splits degenerate levels, so a higher one may be the true one. Only its likeliest places were calculated, so a lower one may have been missed. Only the nearest neighbours are listed, so longer bonds may be left out. HSE06 often makes so wide a gap too narrow, by a few tenths of an eV or, in the widest, by over 2 eV, so levels may lie further from one edge or both than is given, and one just inside the true gap may be missed. The edges' error also passes into the formation energies of charged states, and of those with a shallow or localised carrier."]}, "run_times": {"this_property": ["Our DFT code, r²SCAN single point (40 atoms, 3×3×3 k-mesh): 18 s on 4 vCPUs (Intel Xeon 6975P-C).", "Our DFT code, HSE06 single point (40 atoms, 3×3×3 k-mesh): 2.3 min on 32 vCPUs (AMD EPYC).", "Our DFT code, r²SCAN single point with band energies (40 atoms, 48 k-points, bands at 4 k-points): 41 s on 4 vCPUs (Intel Xeon 6975P-C).", "Our DFT code, r²SCAN DFPT Γ-point phonons, permittivity and Born charges with their ground state (40 atoms, 48 k-points, further k-points of its own for the field's response): 7.9 min on 16 vCPUs (AMD EPYC).", "pydefect, finite-size charge corrections, 17 runs: 2 to 7 s each on 4 vCPUs, summing to 44 s.", "Its runs, timed or not, include those on the perfect crystal, and any on an element, but not those behind its hull of competing phases."]}}